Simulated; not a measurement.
{"formula": "Ca3LaIr8", "space_group": "P3m1", "property": "Mössbauer parameters", "of": {"nucleus": "193Ir"}, "method": {"name": "r²SCAN", "program": "dft", "known_error": "These runs use's own PAW data, which differ from the ground state's."}, "notes": ["Spin–orbit coupling is left out, which can move the gradients at and beside Ir. In our tests it moved some heavy elements' by next to nothing, and Bi's in Bi₂Se₃ by over half."], "values": {"sites": {"Ir1": {"isomer_shift_mm_per_s": 1.03, "quadrupole_splitting_mm_per_s": -2.32, "Vzz_1e21_V_per_m2": -15.1, "asymmetry": 0, "Vzz_axis": "along c"}, "Ir2": {"isomer_shift_mm_per_s": 1.01, "quadrupole_splitting_mm_per_s": -2.43, "Vzz_1e21_V_per_m2": -15.8, "asymmetry": 0, "Vzz_axis": "along c"}, "Ir3": {"isomer_shift_mm_per_s": 1.27, "quadrupole_splitting_mm_per_s": -2.69, "Vzz_1e21_V_per_m2": -17.1, "asymmetry": 0.32, "Vzz_axis": "at right angles to c"}, "Ir4": {"isomer_shift_mm_per_s": 1.3, "quadrupole_splitting_mm_per_s": -3.1, "Vzz_1e21_V_per_m2": -20.0, "asymmetry": 0.18, "Vzz_axis": "at right angles to c"}}, "mean_isomer_shift_mm_per_s": 1.22}, "structure": {"cell": {"a": 5.342, "c": 8.783}, "sites": [["Ca", "1a", 0, 0, 0], ["Ca", "1a", 0, 0, 0.3571], ["Ca", "1b", "1/3", "2/3", 0.4875], ["La", "1b", "1/3", "2/3", 0.8542], ["Ir", "1c", "2/3", "1/3", 0.4257], ["Ir", "1c", "2/3", "1/3", 0.9281], ["Ir", "3d", 0.4972, 0.5028, 0.1772], ["Ir", "3d", 0.8369, 0.1631, 0.6727]], "relaxed_in": "r²SCAN", "starting_structure": "a calculated one from the Alexandria database"}, "ground_state": {"method": "r²SCAN", "program": "dft", "energy_above_hull_meV_per_atom": 11, "magnetic_order": "none"}, "notes_on_the_results": {"notes": ["The parameters are for atoms at rest. Velocities are for the γ ray of 73 keV. The splitting has the sign of eQVzz, for the ground level's tabulated quadrupole moment Q of +751 mb (Stone, IAEA, INDC(NDS)-0833, 2021). A site's number counts its element's sites in the structure's order.", "By Löwdin's projections in the DFT code, Ir2's d orbitals hold 7.94 electrons, and dxy + dx²−y² − (dxz + dyz)/2 − dz² is +0.31, with z along the axis of Vzz; Ir3's d orbitals hold 7.99 electrons, and dxy + dx²−y² − (dxz + dyz)/2 − dz² is +0.28, with z along the axis of Vzz; Ir4's d orbitals hold 7.97 electrons, and dxy + dx²−y² − (dxz + dyz)/2 − dz² is +0.26, with z along the axis of Vzz. These counts move charge from anions to cations, so they compare only between sites with like neighbours, and to about 0.03 electron. A positive imbalance makes Vzz more positive, but uneven p orbitals, which aren't counted, often outweigh it.", "The isomer shift is against Ir metal, from the density at the nucleus by a straight line that is fitted to the measured shifts of 7 sites. So few sites make the known error itself unsure, and five of them are complex ions, which we calculated in salts of our own choice.", "The remaining notes are on the crystal's structure and ground state.", "Spin–orbit coupling takes the ground state's density of states at the Fermi level from 0.60 to 0.73 per eV per atom."]}, "run_times": {"this_property": ["r²SCAN single point with electric field gradients (12 atoms, 1,125 k-points): 2.9 min on 4 vCPUs (Intel Xeon).", "r²SCAN single point with electric field gradients on a coarser k-mesh as a check (12 atoms, 450 k-points): 42 s on 4 vCPUs (Intel Xeon).", "r²SCAN single point (12 atoms, 450 k-points): 63 s on 4 vCPUs (AMD EPYC).", "Together these used 18 vCPU-minutes."]}}